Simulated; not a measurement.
{"reaction": "B(NH2)2(NMe2) → B(NH2)2 + NMe2", "what": "Loss of NMe2 from diamino(dimethylamino)borane as a radical, in the gas", "ligands": {"NH2": "amido", "NMe2": "dimethylamido"}, "about": "Each species is calculated as one uncharged molecule in vacuum, in its lowest form found, whatever its form in a real solid, liquid or vapour. Molecules are chosen to fill series, and some have never been made.", "series": ["Loss of NMe2 from M(NH2)2(NMe2) as a radical, in the gas", "Loss of X from B(NH2)2X as a radical, in the gas", "Loss of NMe2 from B(NMe2)Z2 as a radical, in the gas", "Loss of NMe2 from B(NMe2)ₙ(NH2)₃₋ₙ as a radical, in the gas"], "method": {"program": "The DFT code, in Gaussian basis sets, with all electrons and scalar relativity (X2C).", "structures": "Shapes, conformers and spins were searched with the learned potential OrbMol-v2. The lowest few of each spin were then relaxed in PBE0-D3(BJ), which also gave the harmonic vibrations. That used x2c-TZVPPall on C and H, and the energies' basis on other atoms.", "energies": "Single points on those structures, each with a search for lower electronic states, in x2c-TZVPPall (quadruple zeta from K on) with added diffuse functions, and with no counterpoise correction. Open shells are unrestricted, and so is a singlet where that lowers it. Each species has the spin that is lowest in ωB97M-V, which is the main method. ωB97M(2) is a double hybrid.", "CCSD(T)": "On restricted Hartree–Fock orbitals, in x2c-TZVPPall, plus MP2's change on going to x2c-QZVPPall with added diffuse functions. Hf to Hg instead have cc-pwCVTZ-PP and cc-pwCVQZ-PP, with core potentials. The valence is correlated, with any shells just under it, and the rest is frozen. It isn't extrapolated to a complete basis.", "thermal_terms": "An ideal gas at 1 bar, of rigid rotors with PBE0-D3(BJ)'s unscaled harmonic vibrations. The entropy of modes under about 100 cm⁻¹ is damped by Grimme's formula. Only one conformer counts, so entropies and free energies of floppy molecules are rough. All the methods share these terms, and the spin–orbit shift.", "charges_and_bond_orders": "Intrinsic charges and spin populations come from the DFT code's own form of intrinsic atomic orbitals, and bond orders are Wiberg–Mayer indices in similar orbitals.", "spin_orbit_coupling": "Only degenerate radicals' first-order lowering is counted, from their PBE0 orbitals, or for a free atom from the DFT code's built-in PBE atom."}, "check_against_measurements": "This reaction counts as unchecked, as the check had too few cases like it. On 36 measured main-group bond enthalpies (nearly all to H, halogens or alkyls, and none of them to Ga or In), ωB97M-V is off by a mean of 10 kJ/mol (3.1%), and passes the marks that were set beforehand.", "check_of_the_search": "Of 139 random reactions that were searched again, with 2.5 times the effort and other random starts, 0 of 263 species and 2 of 32 saddles came out over 4 kJ/mol lower. The largest fall in a barrier was 41 kJ/mol (13%). The reaction enthalpies moved by a mean of 0.1 kJ/mol (0.04%). That leaves out 1 whose repeat hadn't ended.", "products_less_reactants": {"enthalpy_at_298_K_kJ_per_mol": {"ωB97M-V": 472.1, "PBE0-D3(BJ)": 447.2, "r²SCAN-D4": 427.3, "ωB97M(2)": 472.6, "CCSD(T)": 468.9}, "agreement": "The 5 values agree on its sign. They span 45 kJ/mol, or 10% of ωB97M-V's.", "its_parts_kJ_per_mol": {"ωB97M-V electronic energy": 490.0, "spin–orbit shift": 0.0, "PBE0-D3(BJ) zero-point energy": -21.8, "heating to 298 K": 3.9}, "PBE0-D3(BJ)_entropy_at_298_K_J_per_mol_K": 182, "ωB97M-V_Gibbs_energy_at_1_bar_kJ_per_mol": {"298 K": 418, "500 K": 381, "700 K": 345}, "D3(BJ)_dispersion's_part_of_PBE0's_value_kJ_per_mol": 10.2}, "the_broken_bond_in_PBE0-D3(BJ)": {"ligand": "NMe2", "distances_Å": {"B–N": 1.428}, "bond_order": 1.12, "relaxed_force_constant_N_per_m": 551, "ligand's_intrinsic_charge_e": -0.13, "ligand's_Bader_charge_e": -0.75, "electronic_energy_to_part_the_unrelaxed_fragments_kJ_per_mol": 478, "their_relaxation_afterwards_kJ_per_mol": {"the rest": -12, "the ligand": -2}}, "ceilings_on_the_rate": {"method": "A rough ceiling, as no path was searched: the equilibrium constant, times the rate at which the two products would rejoin if every collision of hard spheres 5 Å across did so, and at most kT/h. A barrier to rejoining, a change of spin or the need to line up makes the real rate lower, perhaps by powers of ten. It's the forward rate alone, in the high-pressure limit, so a small molecule at a reactor's pressure can be far slower, and a surface far faster. The rates aren't checked against measurements, and an error of 10 kJ/mol changes one 8-fold at 300 °C. The methods share their entropies, whose error can be tenfold too, and isn't in the spread.", "200 °C": {"log10_of_the_rate_per_s": {"ωB97M-V": -32.7, "PBE0-D3(BJ)": -29.9, "r²SCAN-D4": -27.7, "ωB97M(2)": -32.7, "CCSD(T)": -32.3}, "spread_across_methods_in_powers_of_ten": 5.0, "in_ωB97M-V": {"set_by": "the products' parting", "ΔH_kJ_per_mol": 471, "log10_of_the_prefactor_of_exp(−ΔH/RT)_per_s": 19.4}}, "300 °C": {"log10_of_the_rate_per_s": {"ωB97M-V": -23.6, "PBE0-D3(BJ)": -21.4, "r²SCAN-D4": -19.5, "ωB97M(2)": -23.7, "CCSD(T)": -23.3}, "spread_across_methods_in_powers_of_ten": 4.1, "in_ωB97M-V": {"set_by": "the products' parting", "ΔH_kJ_per_mol": 471, "log10_of_the_prefactor_of_exp(−ΔH/RT)_per_s": 19.3}}, "400 °C": {"log10_of_the_rate_per_s": {"ωB97M-V": -17.3, "PBE0-D3(BJ)": -15.3, "r²SCAN-D4": -13.8, "ωB97M(2)": -17.3, "CCSD(T)": -17.0}, "spread_across_methods_in_powers_of_ten": 3.5, "in_ωB97M-V": {"set_by": "the products' parting", "ΔH_kJ_per_mol": 470, "log10_of_the_prefactor_of_exp(−ΔH/RT)_per_s": 19.2}}}, "species": [{"species": "B(NH2)2(NMe2)", "name": "diamino(dimethylamino)borane", "formula": "C2H10BN3", "spin": "singlet", "starts_relaxed": {"by the learned potential": 32, "by DFT, until clearly higher": 1}, "in_PBE0-D3(BJ)": {"bonds_to_the_centre": [{"ligand": "NH2", "count": 2, "distances_Å": {"B–N": 1.43}, "bond_order": 1.15, "relaxed_force_constant_N_per_m": 501, "ligand's_intrinsic_charge_e": -0.15}, {"ligand": "NMe2", "count": 1, "distances_Å": {"B–N": 1.428}, "bond_order": 1.12, "relaxed_force_constant_N_per_m": 551, "ligand's_intrinsic_charge_e": -0.13}], "angles_degrees": {"N–B–N": [119, 120]}, "centre's_charge_e": {"intrinsic": 0.42, "Bader": 2.27}, "dipole_moment_D": 0.4, "highest_filled_level_eV": -5.91, "orbital_gap_eV": 5.67, "zero_point_energy_kJ_per_mol": 369.3, "entropy_at_298_K_J_per_mol_K": 366, "strongest_harmonic_infrared_bands_[cm⁻¹,km/mol]": [[311, 180], [1375, 190], [1449, 162], [1633, 347], [2985, 196]], "atoms_Å": "B 0.000 0.000 0.000; N 0.599 -0.487 1.204; H 0.261 -1.312 1.662; H 1.163 0.087 1.802; N -1.135 -0.685 -0.536; H -1.538 -1.477 -0.073; H -1.407 -0.618 -1.498; C -0.154 1.839 -1.719; N 0.527 1.154 -0.657; C 1.793 1.745 -0.323; H -1.179 1.482 -1.817; H 0.352 1.716 -2.686; H -0.208 2.917 -1.517; H 2.357 1.099 0.349; H 2.406 1.888 -1.222; H 1.680 2.729 0.153"}}, {"species": "B(NH2)2", "name": "diamidoboron", "formula": "H4BN2", "spin": "doublet", "⟨S²⟩_in_ωB97M-V": 0.752, "starts_relaxed": {"by the learned potential": 32, "by DFT, until clearly higher": 3}, "in_PBE0-D3(BJ)": {"bonds_to_the_centre": [{"ligand": "NH2", "count": 2, "distances_Å": {"B–N": 1.398}, "bond_order": 1.3, "relaxed_force_constant_N_per_m": 626, "ligand's_intrinsic_charge_e": -0.12}], "angles_degrees": {"N–B–N": [127]}, "centre's_charge_e": {"intrinsic": 0.23, "Bader": 1.58}, "centre's_intrinsic_spin_population": 0.93, "dipole_moment_D": 1.66, "highest_filled_level_eV": -5.25, "orbital_gap_eV": 4.39, "zero_point_energy_kJ_per_mol": 144.7, "entropy_at_298_K_J_per_mol_K": 269, "strongest_harmonic_infrared_bands_[cm⁻¹,km/mol]": [[381, 346], [1156, 25], [1444, 167], [1618, 254], [3730, 114]], "atoms_Å": "B 0.000 0.000 0.000; N -0.219 -0.041 -1.380; H 0.529 0.024 -2.044; H -1.128 -0.137 -1.806; N -0.957 -0.080 1.015; H -1.948 -0.181 0.853; H -0.714 -0.043 1.987"}}, {"species": "NMe2", "name": "dimethylaminyl radical", "formula": "C2H6N", "smiles": "C[N]C", "spin": "doublet", "⟨S²⟩_in_ωB97M-V": 0.754}], "run_times": ["search over shapes, conformers and spins, with the learned potential OrbMol-v2, 3 runs (7 to 16 atoms): 11 to 80 s each on 4 vCPUs (AMD EPYC).", "PBE0-D3(BJ) relaxations and vibrations, in the DFT code, 3 runs (7 to 16 atoms): 16 to 104 s each on 4 vCPUs (AMD EPYC).", "single points in four functionals, with PBE0's charges and bond orders, in the DFT code, 3 runs (7 to 16 atoms): 20 to 69 s each on 4 vCPUs (AMD EPYC).", "CCSD(T) in a triple-zeta basis, and MP2 in a quadruple-zeta one, in the DFT code (16 atoms): 64 s on 16 vCPUs (AMD EPYC).", "CCSD(T) in a triple-zeta basis, and MP2 in a quadruple-zeta one, in the DFT code (7 atoms): 14 s on 4 vCPUs (AMD EPYC).", "CCSD(T) in a triple-zeta basis, and MP2 in a quadruple-zeta one, in the DFT code (9 atoms): 28 s on 8 vCPUs (AMD EPYC).", "PBE0-D3(BJ) single points of the two unrelaxed fragments, in the DFT code (7 atoms): 7 s on 4 vCPUs (AMD EPYC)."]}